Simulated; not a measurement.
{"reaction": "SeH(iPr) → Se + C3H8", "what": "Reductive elimination of H–iPr from hydrido(isopropyl)selenium, in the gas", "ligands": {"iPr": "isopropyl"}, "about": "Each species is calculated as one uncharged molecule in vacuum, in its lowest form found, whatever its form in a real solid, liquid or vapour. Molecules are chosen to fill series, and some have never been made.", "series": ["Reductive elimination of H–iPr from MH(iPr), in the gas", "Reductive elimination of H–X from SeHX, in the gas"], "method": {"program": "The DFT code, in Gaussian basis sets, with all electrons and scalar relativity (X2C).", "structures": "Shapes, conformers and spins were searched with the learned potential OrbMol-v2. The lowest few of each spin were then relaxed in PBE0-D3(BJ), which also gave the harmonic vibrations. That used x2c-TZVPPall on C and H, and the energies' basis on other atoms.", "energies": "Single points on those structures, each with a search for lower electronic states, in x2c-TZVPPall (quadruple zeta from K on) with added diffuse functions, and with no counterpoise correction. Open shells are unrestricted, and so is a singlet where that lowers it. Each species has the spin that is lowest in ωB97M-V, which is the main method. ωB97M(2) is a double hybrid.", "CCSD(T)": "On restricted Hartree–Fock orbitals, in x2c-TZVPPall, plus MP2's change on going to x2c-QZVPPall with added diffuse functions. Hf to Hg instead have cc-pwCVTZ-PP and cc-pwCVQZ-PP, with core potentials. The valence is correlated, with any shells just under it, and the rest is frozen. It isn't extrapolated to a complete basis.", "thermal_terms": "An ideal gas at 1 bar, of rigid rotors with PBE0-D3(BJ)'s unscaled harmonic vibrations. The entropy of modes under about 100 cm⁻¹ is damped by Grimme's formula. Only one conformer counts, so entropies and free energies of floppy molecules are rough. All the methods share these terms, and the spin–orbit shift.", "charges_and_bond_orders": "Intrinsic charges and spin populations come from the DFT code's own form of intrinsic atomic orbitals, and bond orders are Wiberg–Mayer indices in similar orbitals.", "spin_orbit_coupling": "Only degenerate radicals' first-order lowering is counted, from their PBE0 orbitals, or for a free atom from the DFT code's built-in PBE atom."}, "check_against_measurements": "This reaction counts as unchecked, as the check had too few cases like it. On 16 measured enthalpies of reductive elimination (of H2, CH4, SiH4 or a halogen, mostly from groups 13 and 14), ωB97M-V is off by a mean of 11 kJ/mol (3.7%), and passes the marks that were set beforehand.", "check_of_the_search": "Of 139 random reactions that were searched again, with 2.5 times the effort and other random starts, 0 of 263 species and 2 of 32 saddles came out over 4 kJ/mol lower. The largest fall in a barrier was 41 kJ/mol (13%). The reaction enthalpies moved by a mean of 0.1 kJ/mol (0.04%). That leaves out 1 whose repeat hadn't ended.", "products_less_reactants": {"enthalpy_at_298_K_kJ_per_mol": {"ωB97M-V": 153.8, "PBE0-D3(BJ)": 166.4, "r²SCAN-D4": 166.9, "ωB97M(2)": 163.8, "CCSD(T)": 159.2}, "agreement": "The 5 values agree on its sign. They span 13 kJ/mol, or 9% of ωB97M-V's.", "its_parts_kJ_per_mol": {"ωB97M-V electronic energy": 159.0, "spin–orbit shift": -12.1, "PBE0-D3(BJ) zero-point energy": 5.0, "heating to 298 K": 1.9}, "PBE0-D3(BJ)_entropy_at_298_K_J_per_mol_K": 113, "ωB97M-V_Gibbs_energy_at_1_bar_kJ_per_mol": {"298 K": 120, "500 K": 98, "700 K": 76}, "D3(BJ)_dispersion's_part_of_PBE0's_value_kJ_per_mol": 9.0}, "barrier": {"path": "One step, in the reactant's spin, in which a hydrogen moves from the centre to the ligand, which leaves. No other mechanism was searched, and one may be faster. No saddle in the product's spin was searched, nor the crossing to it, so the real rate may be higher or lower by powers of ten.", "no_result": "The learned potential OrbMol-v2 found a saddle point, but neither PBE0-D3(BJ) nor ωB97M-V gave one from it that joins these reactants and products. That doesn't show that there is none."}, "species": [{"species": "SeH(iPr)", "name": "hydrido(isopropyl)selenium", "formula": "C3H8Se", "spin": "singlet", "starts_relaxed": {"by the learned potential": 24, "by DFT, until clearly higher": 2}, "in_PBE0-D3(BJ)": {"bonds_to_the_centre": [{"ligand": "H", "count": 1, "distances_Å": {"Se–H": 1.466}, "bond_order": 0.98, "relaxed_force_constant_N_per_m": 344, "ligand's_intrinsic_charge_e": 0.06}, {"ligand": "iPr", "count": 1, "distances_Å": {"Se–C": 1.971}, "bond_order": 0.97, "relaxed_force_constant_N_per_m": 226, "ligand's_intrinsic_charge_e": -0.01}], "angles_degrees": {"C–Se–H": [95]}, "centre's_charge_e": {"intrinsic": -0.06, "Bader": 0.13}, "dipole_moment_D": 1.65, "highest_filled_level_eV": -6.42, "orbital_gap_eV": 6.05, "zero_point_energy_kJ_per_mol": 266.6, "entropy_at_298_K_J_per_mol_K": 332, "strongest_harmonic_infrared_bands_[cm⁻¹,km/mol]": [[1247, 36], [3034, 27], [3043, 22], [3114, 36], [3133, 34]], "atoms_Å": "Se 0.000 0.000 0.000; H -0.547 0.796 -1.103; C -2.809 0.056 0.693; C -1.691 -0.924 0.415; C -1.413 -1.835 1.594; H -3.732 -0.486 0.921; H -3.002 0.704 -0.162; H -2.565 0.689 1.549; H -1.925 -1.525 -0.465; H -0.614 -2.546 1.378; H -1.127 -1.255 2.475; H -2.313 -2.402 1.844"}}, {"species": "Se", "name": "selenium atom", "formula": "Se", "spin": "triplet", "⟨S²⟩_in_ωB97M-V": 2.003, "spins_tried": ["singlet", "triplet"], "electronic_energies_of_other_low_spins_over_this_one_kJ_per_mol": {"broken-symmetry singlet (a mixture of spins, with ⟨S²⟩ = 1.01 in ωB97M-V)": {"ωB97M-V": 37.3, "PBE0-D3(BJ)": 37.9, "r²SCAN-D4": 34.9, "ωB97M(2)": 42.4}}, "in_PBE0-D3(BJ)": {"centre's_intrinsic_spin_population": 2.0, "dipole_moment_D": 0.0, "highest_filled_level_eV": -6.86, "orbital_gap_eV": 2.66, "zero_point_energy_kJ_per_mol": 0.0, "entropy_at_298_K_J_per_mol_K": 177, "atoms_Å": "Se 0.000 0.000 0.000"}}, {"species": "C3H8", "name": "propane", "formula": "C3H8", "smiles": "CCC", "spin": "singlet"}], "run_times": ["search over shapes, conformers and spins, with the learned potential OrbMol-v2, 2 runs (11 to 12 atoms): 17 to 55 s each on 4 vCPUs (AMD EPYC).", "PBE0-D3(BJ) relaxations and vibrations, in the DFT code, 3 runs (1 to 12 atoms): 12 to 108 s each on 4 vCPUs (AMD EPYC).", "single points in four functionals, with PBE0's charges and bond orders, in the DFT code, 4 runs (1 to 12 atoms): 11 to 72 s each on 4 vCPUs (AMD EPYC).", "CCSD(T) in a triple-zeta basis, and MP2 in a quadruple-zeta one, in the DFT code (12 atoms): 36 s on 16 vCPUs (AMD EPYC).", "CCSD(T) in a triple-zeta basis, and MP2 in a quadruple-zeta one, in the DFT code (1 atoms): 7 s on 4 vCPUs (AMD EPYC).", "CCSD(T) in a triple-zeta basis, and MP2 in a quadruple-zeta one, in the DFT code (11 atoms): 12 s on 8 vCPUs (AMD EPYC).", "search for the saddle point, with the learned potential OrbMol-v2 (12 atoms): 101 s on 4 vCPUs (AMD EPYC).", "PBE0-D3(BJ) saddle search and vibrations, in the DFT code (12 atoms): 145 s on 4 vCPUs (AMD EPYC).", "ωB97M-V saddle search, relaxations and vibrations, in the DFT code (12 atoms): 769 s on 8 vCPUs (AMD EPYC)."]}